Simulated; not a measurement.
{"formula": "LiMgScF6", "space_group": "P4_2nm", "property": "effective masses", "method": {"name": "r²SCAN without spin–orbit coupling or phonons, as the bare bands' conductivity masses, averaged over each edge's carriers at 300 K", "program": "The DFT code and BoltzTraP2 26.3.1"}, "notes": ["A carrier's mass is the harmonic mean over directions.", "The distance to the next band is the least at one k-point, among the states within 0.1 eV of the edge.", "A density-of-states mass gives the effective density of states at 300 K, and can lie under the conductivity mass where a band isn't parabolic.", "The remaining notes are on the crystal's structure and ground state.", "The gap of a halide in r²SCAN is typically 25 to 35% too narrow, by our tests."], "caution": "Some of these results are doubtful; see the notes after them.", "structure": {"cell": {"a": 4.704, "c": 9.235}, "sites": [["Li", "2a", 0, 0, 0], ["Mg", "2a", 0, 0, 0.3302], ["Sc", "2a", 0, 0, 0.6659], ["F", "4c", 0.1941, 0.1941, 0.4964], ["F", "4c", 0.1966, 0.1966, 0.1693], ["F", "4c", 0.2022, 0.2022, 0.8284]], "relaxed_in": "r²SCAN", "starting_structure": "a calculated one from the Alexandria database"}, "values": {"electron_mass_mₑ": 15, "electron_masses_by_direction_mₑ": {"in the ab plane": 15, "along c": 15}, "electron_density_of_states_mass_mₑ": 9.7, "effective_density_of_conduction_states_at_300_K_per_cm3": 7.6e+20, "conduction_bottom_at": "Γ", "distance_to_the_next_conduction_band_eV": 0.0, "hole_mass_mₑ": 3.7, "hole_masses_by_direction_mₑ": {"in the ab plane": 3.5, "along c": 4.2}, "hole_density_of_states_mass_mₑ": 3.5, "effective_density_of_valence_states_at_300_K_per_cm3": 1.7e+20, "valence_top_at": "Γ", "distance_to_the_next_valence_band_eV": 0.07}, "ground_state": {"method": "r²SCAN", "program": "dft", "energy_above_hull_meV_per_atom": 7, "magnetic_order": "none"}, "notes_on_the_results": {"on_the_method": {"known_error": "We have no test on bands as narrow as its electrons' and holes', whose masses depend strongly on the functional, and whose real carriers often hop as small polarons."}}, "run_times": {"this_property": ["r²SCAN single point with band energies, 2 runs (18 atoms, 75 k-points): 22 s (bands at 30 k-points) and 44 s (bands at 40 k-points) on 4 vCPUs (Intel Xeon).", "r²SCAN single point with band energies, 3 runs (18 atoms, 75 k-points): from 21 s (bands at 81 k-points) to 39 s (bands at 320 k-points) on 16 vCPUs (Intel Xeon), summing to 88 s.", "BoltzTraP2, band interpolation and Boltzmann transport (18 atoms, 12 bands, 131 irreducible k-points): 6 s on 4 vCPUs (AMD EPYC).", "Together these used 28 vCPU-minutes."]}}